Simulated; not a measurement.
{"formula": "Cs2Mn2Cl7", "space_group": "Cmmm", "property": "altermagnetism and spin splitting", "method": {"name": "r²SCAN+U+rVV10 (U = 1.7 eV on Mn)", "program": "dft", "known_error": "Its classing of a given order agreed with a second analysis for all 137 antiferromagnets in our tests, so it is as sure as the calculated order and structure."}, "notes": ["In the calculated order, spins are opposed in all of the Mn–Mn pairs at 4.23 Å and in none at 4.75 Å. The real crystal's pattern can be another.", "The remaining notes are on the crystal's structure and ground state.", "r²SCAN+U+rVV10 can choose the wrong magnetic order, or give one to a crystal that really has none."], "caution": "The crystal's structure or ground state is in some doubt; see the notes after the results.", "values": {"is_altermagnet": false, "largest_spin_moment_within_a_sphere_μB": 4.05}, "structure": {"cell": {"a": 9.172, "b": 15.201, "c": 4.755}, "sites": [["Cs", "4i", 0, 0.2998, 0], ["Mn", "4h", 0.2305, 0, 0.5], ["Cl", "2c", 0.5, 0, 0.5], ["Cl", "4g", 0.2025, 0, 0], ["Cl", "8q", 0.1989, 0.1503, 0.5]], "relaxed_in": "r²SCAN+U+rVV10 (U = 1.7 eV on Mn)", "starting_structure": "a calculated one from the Alexandria database"}, "ground_state": {"method": "r²SCAN+U+rVV10", "program": "dft", "energy_above_hull_meV_per_atom": 103, "magnetic_order": "antiferromagnetic"}, "notes_on_the_results": {"notes": ["It isn't an altermagnet, since a translation takes one spin's atoms to the other's, which makes the two spins' bands the same at every k-point. None of the orders that were searched is one.", "The remaining notes are on the crystal's structure and ground state.", "Another structure of this formula, one from Alexandria in space group C2/m, lies 55 meV per atom below the crystal.", "The crystal comes out as a metal with its U, which suits insulators: a U favours moments, and an order of charges or orbitals that would open a gap can be missed."]}}